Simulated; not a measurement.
{"step": "C2H4* + O* → CH2CH* + OH*", "face": "Mo(321)", "about": "Part of a network of reactions for the thermal atomic layer deposition of Mo on itself. The slab was cut from the crystal at rev-vdW-DF2's lattice (a = 3.149 Å), and is 8.2 Å thick, with its lowest 45% of atoms held. It has narrow (110) terraces, between close-packed steps. In rev-vdW-DF2's tests of this slab with Cl, CO and an adatom, a finer k-mesh than the energies' moved an energy of adsorption by up to 0.02 eV (0.9%), a wider cell (where the site was the same) by 0.010 eV (0.5%), and more held layers by 0.007 eV (0.4%), where the percentages are of those energies' mean size.", "method": "Plane-wave PAW DFT in our DFT code. rev-vdW-DF2 made the structures and vibrations, from starts that learned potentials proposed, and r²SCAN+rVV10, optB88-vdW and RPBE are single points on those structures. optB88-vdW is close kin to rev-vdW-DF2, so their agreement shows little, and RPBE has no dispersion, so it binds large fragments too weakly. A star marks what is adsorbed. Each fragment is alone in its cell on a clean face, where a film that grows is crowded and rough. Energies are electronic, with no zero-point energy unless they say so. The slab is Mo66, with its lowest 30 atoms held, in a cell of 1.11 nm² by 22.5 Å, with a dipole correction. Its k-mesh is 2×2 shifted for structures and 3×3 for energies, which are extrapolated from a Gaussian smearing of 0.2 eV. Each energy had a search for lower electronic states. rev-vdW-DF2's also tested for a magnet, and the other methods have spin only where it found one. Wavenumbers are with the slab held still, so by the reduced mass the stretch of a bond to one of its atoms is too low, by up to about half where that atom is much the lighter. Reactants and products are each at their lowest found, and apart, from runs that aren't among those timed here. Atoms count as bonded within 1.22 times the sum of their covalent radii plus 0.1 Å, and hollows of different stacking aren't told apart.", "search": "The learned potential PET-MAD began 18 scans and 40 guesses with the bonds half made, and refined the lowest, which it also tried at 24 other places. Another learned potential climbed from 32 copies of the lowest tops. DFT tried 2 of the lowest paths, and a lower one may exist. Moves between sites and conformers are taken to be faster than the step. One calculator jumped between all these structures, which is the likely cause of any warning on its trajectory's energy.", "known_errors": ["Against 15 barriers of small molecules on Ru, Rh, Ir and NiAl, derived from measurements (three are those of functionals that match molecular beams, one of them RPBE), the mean absolute error was 0.41 eV (46% of the mean size) in rev-vdW-DF2, 0.50 (55%) in r²SCAN+rVV10, 0.35 (39%) in optB88-vdW and 0.16 (18%) in RPBE. On average rev-vdW-DF2 put the 7 from the gas 0.56 eV (77%) too low, the 5 splittings on the surface 0.29 eV (31%) too low and the 3 recombinations 0.28 eV (22%) too high. In rev-vdW-DF2, 29 differences between them of over 0.2 eV (0.87 on average) were 58% off, and 86% had the right sign. So rev-vdW-DF2 missed our pass mark (0.2 eV and 25%, with differences under 50% off and 85% right in sign). RPBE met it. Trends between faces are barely tested. No measured case had a halogen, a precursor or a large ligand, or was on Mo or a silicide.", "A random 162 steps were searched again on PET-MAD alone, about three times as hard and from another seed. In rev-vdW-DF2 its top was over 0.1 eV lower (about 14% of a typical barrier) in 24, and that much higher in 11. Only 10 of the lower ones were converged saddles that lead to the products, and those were at most 0.5 eV lower.", "As a test of the program alone, VASP made r²SCAN+rVV10 single points on the same structures for 1099 steps of smaller fragments without spin. Its barriers differed from our DFT code's by a mean 0.004 eV (0.6% of their mean size), and by at most 0.03."], "outcome": "The top is a saddle that was converged on DFT's forces, with a negative curvature along its mode. DFT relaxations from its two sides gave the structures before and after it. Those could stop at 0.05 eV/Å, so either may be a shelf and no true minimum.", "top_above_the_reactants_eV": {"rev-vdW-DF2": 1.28, "r²SCAN+rVV10": 1.33, "optB88-vdW": 1.33, "RPBE": 1.3, "range": "0.05 eV, 4% of their mean size (0.05 eV without RPBE)"}, "reaction_energy_eV": {"rev-vdW-DF2": 0.3, "r²SCAN+rVV10": 0.29, "optB88-vdW": 0.29, "RPBE": 0.16, "range": "0.14 eV, 54% of their mean size (0.01 eV without RPBE)", "signs": "agree"}, "rates": {"about": "By transition-state theory, at kT/h over the highest in free energy of the top and the two sides, with no tunnelling, diffusion or count of equivalent paths. Where two fragments meet, a constant is per site, and is to be multiplied by both coverages. The adsorbate's atoms vibrate harmonically on a rigid slab, with imaginary modes and those under 50 cm⁻¹ raised to that, which understates the entropy of what is loosely bound.", "°C": [200, 300, 400], "forward": {"rev-vdW-DF2_zero_point_change_to_the_top_eV": -0.13, "rev-vdW-DF2_prefactor_over_the_top_at_300_°C_per_s": "8.2e+12", "log10_rate_constant_per_s": {"rev-vdW-DF2": [0.6, 2.8, 4.3], "r²SCAN+rVV10": [0.0, 2.3, 3.9], "optB88-vdW": [0.0, 2.3, 3.9], "RPBE": [0.3, 2.6, 4.1], "range": [0.6, 0.5, 0.4], "range_without_RPBE": [0.6, 0.5, 0.4]}}, "backward": {"rev-vdW-DF2_zero_point_change_to_the_top_eV": -0.11, "rev-vdW-DF2_prefactor_over_the_top_at_300_°C_per_s": "3.2e+12", "log10_rate_constant_per_s": {"rev-vdW-DF2": [3.2, 4.8, 6.0], "r²SCAN+rVV10": [2.7, 4.4, 5.6], "optB88-vdW": [2.6, 4.3, 5.5], "RPBE": [1.5, 3.4, 4.8], "range": [1.7, 1.4, 1.2], "range_without_RPBE": [0.6, 0.5, 0.5]}}}, "in_rev-vdW-DF2": {"apart": {"C2H4*": "C to 3 Mo (×2); H to 1 Mo (×3)", "O*": "O to 3 Mo", "CH2CH*": "C to 3 Mo (×2); H to 1 Mo (×2)", "OH*": "O to 2 Mo"}, "along_the_path": {"before": {"eV_against_the_top_on_the_structures_mesh": -1.18, "parting_C4–H6_Å": 1.12, "forming_H6–O7_Å": 2.31, "bonded": "C to 3 Mo (×2); H to 1 Mo (×3); O to 3 Mo"}, "top": {"eV_against_the_top_on_the_structures_mesh": 0.0, "parting_C4–H6_Å": 1.55, "forming_H6–O7_Å": 1.25, "bonded": "C to 3 Mo (×2); H to 1 Mo (×2); O to 3 Mo"}, "after": {"eV_against_the_top_on_the_structures_mesh": -0.81, "parting_C4–H6_Å": 3.94, "forming_H6–O7_Å": 0.97, "bonded": "C to 3 Mo (×2); H to 1 Mo; O to 2 Mo"}}, "at_the_top": {"bonds_to_the_slab_Å": {"C1–Mo(s)": [2.35, 2.39, 2.56], "C4–Mo(s)": [2.21, 2.3, 2.31], "H5–Mo(s)": [2.01], "H6–Mo(s)": [1.99], "O7–Mo(s)": [2.11, 2.13, 2.24]}, "own_bonds_Å": {"C1–H2": 1.12, "C1–H3": 1.13, "C1–C4": 1.5, "C4–H5": 1.16, "H6–O7": 1.25}, "bader_charge_e": -1.83, "bader_charges_e": {"C1": -0.39, "H2": 0.01, "H3": -0.03, "C4": -0.66, "H5": -0.03, "H6": 0.38, "O7": -1.11}, "work_function_eV": {"clean": 4.45, "with_it": 4.33}, "d_band_centre_of_the_bonded_atoms_when_clean_eV": -0.18, "largest_move_of_a_slab_atom_Å": 0.14, "wavenumbers_cm-1": "1492i 239 289 325 357 358 414 447 471 605 722 925 1037 1090 1126 1256 1277 1446 2339 2595 2748", "structure_Å": "C1 0.00 0.00 0.98; H2 -0.79 0.47 1.62; H3 0.45 -0.86 1.56; C4 1.07 0.97 0.59; H5 2.06 0.59 1.05; H6 1.42 2.35 1.21; O7 2.11 3.39 1.13; Mo(s) 0.01 0.32 -1.34; Mo(s) -2.13 -0.49 0.01; Mo(s) -0.04 -2.36 0.00; Mo(s) 0.92 2.78 -0.67; Mo(s) 2.94 0.75 -0.75; Mo(s) 1.85 5.20 0.03; Mo(s) 3.89 3.13 0.03"}}, "run_times": ["a search for a fragment's poses with the learned potential PET-MAD (72 atoms): 157 s on 16 vCPUs (Intel Xeon).", "a search for a step's saddles with the learned potential PET-MAD (73 atoms): 1,640 s on 16 vCPUs (Intel Xeon).", "rev-vdW-DF2 search for a saddle and its ends in our DFT code, with the learned potential PET-MAD choosing the steps (73 atoms): 677 s on 16 vCPUs (AMD EPYC).", "rev-vdW-DF2 relaxation of a slab in our DFT code (66 atoms): 29 s on 16 vCPUs (AMD EPYC).", "rev-vdW-DF2 single point on a slab in our DFT code, with a search for lower electronic states, 3 runs (66 to 73 atoms): 15 to 485 s each on 16 vCPUs (AMD EPYC, Intel Xeon).", "r²SCAN+rVV10 single point on a slab in our DFT code, with a search for lower electronic states, 2 runs (66 to 73 atoms): 109 to 200 s each on 16 vCPUs (AMD EPYC, Intel Xeon).", "optB88-vdW single point on a slab in our DFT code, with a search for lower electronic states, 2 runs (66 to 73 atoms): 31 to 119 s each on 16 vCPUs (AMD EPYC, Intel Xeon).", "RPBE single point on a slab in our DFT code, with a search for lower electronic states, 2 runs (66 to 73 atoms): 29 to 133 s each on 16 vCPUs (AMD EPYC, Intel Xeon).", "searches for saddles and their ends with a learned potential, and not DFT (73 atoms): 11 s on one shared H100.", "rev-vdW-DF2 force constants of an adsorbate by finite differences in our DFT code, 2 runs (73 atoms): 339 to 547 s each on 16 vCPUs (AMD EPYC, Intel Xeon)."]}